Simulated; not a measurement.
{"property": "hyperfine couplings of a paramagnetic defect, as ESR and ENDOR would see them", "host": "crystalline InGaZnO₄, with Ga and Zn ordered in rows", "formula": "InGaZnO4", "defect": "N on a site of O next to a vacancy of O", "symbol": "N_O–v_O", "charge": 0, "spin_S": "1/2", "lies_on": "site 1 of O's 4 kinds (2 Ga and 2 Zn at a mean 1.99 Å in the crystal) and site 3 of O's 4 kinds (2 Ga and 2 Zn at a mean 2.03 Å in the crystal)", "method": "Every coupling is calculated by DFT, and not measured, in the plane-wave PAW program VASP 6.6.1 (a patched build), with the tensors as in Szász, Hornos, Marsman and Gali (Phys. Rev. B 88, 075202). Each is under its method's name: the screened hybrid HSE06; DD-PBE0, an unscreened hybrid with a share of 1/ε∞ = 0.247 of exact exchange (with ε∞ from r²SCAN in our DFT code); the meta-GGA r²SCAN; or the GGA PBEsol. With less exact exchange a trapped carrier tends to spread further. The cell has 168 sites, on r²SCAN's lattice from our DFT code, with one mean-value k-point, a cutoff of 405 eV and the PAW files Ga_d_GW, In_d, N, O and Zn_GW. The starting structure and the spin came from an earlier search over sites, shapes and spins, in r²SCAN and HSE06 in our DFT code. HSE06 relaxed it at that spin, aiming at forces under 0.05 eV/Å. Each method was then made self-consistent at that one structure and spin, from HSE06's orbitals. To show the one k-point's error, which is probably smaller in the hybrids, PBEsol was also run on a 2×2×2 Monkhorst–Pack mesh. The contact term includes VASP's perturbative term for the core's polarisation at N and O, which VASP finds with a GGA's potential in every method. It leaves out the frozen core's polarisation at Ga, In and Zn. The calculation is scalar-relativistic, with no spin–orbit coupling, and so has no g shift and no orbital term. It has no vibrations either. Nuclear spins, moments and abundances are from EasySpin's table, after Stone (IAEA INDC(NDS)-0658 and 0650). For Zn the quadrupole moment is from Stone's later table (INDC(NDS)-0833).", "lab_check": "For nuclei other than transition-metal guests' own, the method passed its check against 73 measured couplings of 45 centres: HSE06's median error in a coupling's size was 7%, with 65 within 30%. DD-PBE0's was 7%, r²SCAN's 10% and PBEsol's 19%. HSE06's median error in 16 measured quadrupole couplings' sizes was 8%, and 58 of 71 centres had the point group of their source's model. Signs weren't checked, and many of the measured values were read from abstracts or from others' tables. Another 8 measured centres have no finished calculation.", "known_error": "In tests in HSE06 on a few centres, the largest coupling of the atom with the most spin changed by up to 7% in a cell twice as large (5 centres, in SiC, AlN, Si₃N₄ and HfO₂), by up to 3% with a higher cutoff and finer grids (9 centres), and by under 1% when relaxed further (10). In the first two of those tests, weaker couplings changed by up to 11% and 6%. All of those were at the Γ point. For five more centres in smaller cells of InGaZnO₄, In₂O₃ and ZnO, three of them at a mean-value point, the higher cutoff and finer grids changed none by over 4%. In narrower gaps the spin reaches further, and the errors are larger: for Se⁺ in Si, in PBEsol, 512 sites on a mesh changed the nearest Si's coupling by about 20%, and a weaker one by over a factor of two. Each PAW file was tested on a few small radicals or free ions, against all-electron X2C in PySCF in the same functional, with the coupling's operator by our own code. Each isotope below has VASP's error in a for the worst test with s-like spin, and for the worst with pure p or d spin, whose a comes from polarisation alone, where there was such a test. Those errors are percentages of the all-electron HSE06 value, and a positive one lies on the side away from zero. With p or d spin, much of r²SCAN's and PBEsol's difference from HSE06 in a is this error in the core's treatment, so b and the atoms' spins compare the functionals more fairly. The field gradients weren't tested in that way. Quadrupole couplings of B, Zn, Ga, Ge and In may be somewhat off. Searching 61 defects again, with three times the random moves, found a lower state at 7 of their 183 stable charges (4%).", "definitions": "Couplings are for H = S·A·I, with the state's whole spin S, and include the sign of the isotope's magnetic moment. The isotropic part a is the contact term. The axial part b is half of the dipolar principal value of largest size, so an axial tensor has a + 2b along its axis and a − b across it. At g = 2, 28.0 MHz splits a line by 1 mT. Vzz is the electric field gradient's principal value of largest size, and η is |Vxx − Vyy|/|Vzz|. In the methods other than HSE06, b and Vzz are from the principal values whose axes lie nearest to HSE06's. An atom's spin is the net spin, in electrons, of all the space that is nearer to it than to any other atom, so a vacancy's is shared among its neighbours. The parts by angular momentum are those within its PAW sphere, which misses much of a diffuse orbital and can take in some of a neighbour's. Places are in Å from the defect's middle. They and the axes are in the Cartesian frame of the primitive cell below. A small v is a vacancy.", "notes": ["In the search this charge was never the lowest, at any Fermi level in the gap, so it would be seen only out of equilibrium, as after light or irradiation."], "structure_in_HSE06": {"in_words": "One N lies on a 4-fold site of O, with 2 Ga at 1.86 to 1.92 Å and 2 Zn at 1.98 to 2.00 Å. A 4-fold site of O is empty, 2.50 Å from the N.", "atoms_as_element_x_y_z_spin": ["N 0.79 -0.45 -0.85 0.06", "Ga -0.71 0.45 -1.48 0.01", "Ga -2.40 -0.46 1.16 0.31", "Ga 0.87 -2.32 -1.28 0.00", "Zn 2.49 0.45 -1.35 0.00", "Zn -0.75 2.42 1.21 0.15", "Zn 0.95 -0.50 1.14 0.08", "O -2.30 -0.39 -0.91 0.06", "O -0.82 2.27 -0.96 0.03", "O 0.87 -2.49 1.00 0.00", "O -2.40 -0.48 3.09 0.07", "O 2.71 0.55 1.10 0.00", "O 0.90 -0.43 3.13 0.02", "O -0.71 2.38 3.17 0.03"]}, "spin_on_all_atoms_by_element": {"HSE06": {"Ga": 0.33, "In": 0.02, "N": 0.06, "O": 0.35, "Zn": 0.24}, "DD-PBE0": {"Ga": 0.33, "In": 0.02, "N": 0.06, "O": 0.35, "Zn": 0.24}, "r²SCAN": {"Ga": 0.31, "In": 0.03, "N": 0.06, "O": 0.37, "Zn": 0.23}, "PBEsol": {"Ga": 0.27, "In": 0.04, "N": 0.06, "O": 0.42, "Zn": 0.22}, "PBEsol on the mesh": {"Ga": 0.26, "In": 0.05, "N": 0.05, "O": 0.42, "Zn": 0.21}}, "isotopes": {"¹⁴N": {"I": "1", "γ/2π_MHz/T": 3.078, "Q_barn": 0.02044, "natural_abundance_percent": 99.632, "tests_on_radicals": {"with s-like spin": {"all_electron_a_in_HSE06_MHz": 127, "VASP's_error_percent": {"HSE06": 2, "r²SCAN": 13, "PBEsol": 5}}, "with pure p spin": {"all_electron_a_in_HSE06_MHz": 26.2, "VASP's_error_percent": {"HSE06": 6, "r²SCAN": 67, "PBEsol": 22}}, "VASP's_error_in_b_in_HSE06_percent": 3}}, "⁶⁹Ga": {"I": "3/2", "γ/2π_MHz/T": 10.248, "Q_barn": 0.171, "natural_abundance_percent": 60.108, "tests_on_radicals": {"with s-like spin": {"all_electron_a_in_HSE06_MHz": 1783, "VASP's_error_percent": {"HSE06": -1, "r²SCAN": -3, "PBEsol": 0}}, "with pure p spin": {"all_electron_a_in_HSE06_MHz": -310, "VASP's_error_percent": {"HSE06": 22, "r²SCAN": 31, "PBEsol": 5}}, "VASP's_error_in_b_in_HSE06_percent": -2}}, "⁶⁷Zn": {"I": "5/2", "γ/2π_MHz/T": 2.669, "Q_barn": 0.122, "natural_abundance_percent": 4.1, "tests_on_radicals": {"with s-like spin": {"all_electron_a_in_HSE06_MHz": 577, "VASP's_error_percent": {"HSE06": -2, "r²SCAN": -1, "PBEsol": 0}}, "VASP's_error_in_b_in_HSE06_percent": 3}}, "¹⁷O": {"I": "5/2", "γ/2π_MHz/T": -5.774, "Q_barn": -0.0256, "natural_abundance_percent": 0.038, "tests_on_radicals": {"with s-like spin": {"all_electron_a_in_HSE06_MHz": -275, "VASP's_error_percent": {"HSE06": 3, "r²SCAN": 15, "PBEsol": 6}}, "with pure p spin": {"all_electron_a_in_HSE06_MHz": -58.8, "VASP's_error_percent": {"HSE06": 5, "r²SCAN": 69, "PBEsol": 19}}, "VASP's_error_in_b_in_HSE06_percent": 2}}, "¹¹⁵In": {"I": "9/2", "γ/2π_MHz/T": 9.386, "Q_barn": 0.77, "natural_abundance_percent": 95.71, "tests_on_radicals": {"with s-like spin": {"all_electron_a_in_HSE06_MHz": 3007, "VASP's_error_percent": {"HSE06": -3, "r²SCAN": 0, "PBEsol": 1}}, "with pure p spin": {"all_electron_a_in_HSE06_MHz": -489, "VASP's_error_percent": {"HSE06": -3, "r²SCAN": 2, "PBEsol": -2}}, "VASP's_error_in_b_in_HSE06_percent": 0}}}, "about_the_shells": "No symmetry was imposed on the runs. The approximate point group has those of the crystal's operations that keep the nearby atoms within 0.07 Å (0.2 Å in a flexible network, if its bonds match), and the main spins and their couplings within 15%, in HSE06 or on a mesh if one was run. Spins and tensors are averaged over it, since the supercell and its k-point often have less symmetry than the defect. Where they split like nuclei by more than that, the group found is too low. A shell is the nuclei of one element that lie about as far from the defect's middle and whose principal values match within about 5% of the largest, by symmetry or by chance. Its values are their mean, and its place, neighbours and axis are those of one of them. Only the defect's own atoms, those with the most spin and the most strongly coupled are given, and none that lies nearly as close to the defect's image in the next cell. The values are for one frozen structure, whose spin can be gathered on fewer atoms than ESR finds. A real centre that hops or tunnels between like distortions shows their average, and one on another of the host's sites may differ.", "approximate_point_group": "C1", "shells": [{"nucleus": "¹⁴N", "count": 1, "role": "the defect's own", "place_Å": "0.79 -0.45 -0.85", "from_the_nearest_atom_with_the_most_spin_Å": 3.77, "neighbours": "2 Ga at 1.86 to 1.92 Å and 2 Zn at 1.98 to 2.00 Å", "spin_on_each_atom": {"HSE06": 0.056, "DD-PBE0": 0.057, "r²SCAN": 0.061, "PBEsol": 0.057, "PBEsol on the mesh": 0.054}, "spin_in_its_sphere_in_HSE06": {"s": 0.007, "p": 0.037}, "isotropic_a_MHz": {"HSE06": 18.6, "DD-PBE0": 18.7, "r²SCAN": 20.0, "PBEsol": 18.4, "PBEsol on the mesh": 18.6}, "core's_part_of_a_in_HSE06_MHz": -2.45, "axial_b_MHz": {"HSE06": 2.78, "DD-PBE0": 2.8, "r²SCAN": 3.06, "PBEsol": 2.66, "PBEsol on the mesh": 2.38}, "principal_values_in_HSE06_MHz": [24.2, 15.9, 15.8], "axis_of_b_in_HSE06": "-0.50 0.20 0.84", "quadrupole_coupling_eQVzz/h_MHz": {"HSE06": 1.13, "DD-PBE0": 1.13, "r²SCAN": 1.07, "PBEsol": 0.97, "PBEsol on the mesh": 0.98}, "η_in_HSE06": 0.51}, {"nucleus": "⁶⁹Ga", "count": 1, "role": "the one with the most spin in HSE06", "place_Å": "-2.40 -0.46 1.16", "neighbours": "4 O at 1.90 to 2.07 Å", "spin_on_each_atom": {"HSE06": 0.313, "DD-PBE0": 0.312, "r²SCAN": 0.295, "PBEsol": 0.237, "PBEsol on the mesh": 0.224}, "spin_in_its_sphere_in_HSE06": {"s": 0.079, "p": 0.073, "d": 0.011}, "isotropic_a_MHz": {"HSE06": 1528, "DD-PBE0": 1528, "r²SCAN": 1511, "PBEsol": 1280, "PBEsol on the mesh": 1213}, "axial_b_MHz": {"HSE06": 48.7, "DD-PBE0": 48.8, "r²SCAN": 46.8, "PBEsol": 35.8, "PBEsol on the mesh": 33.7}, "principal_values_in_HSE06_MHz": [1625, 1479, 1479], "axis_of_b_in_HSE06": "0.85 0.53 -0.04", "quadrupole_coupling_eQVzz/h_MHz": {"HSE06": 26.5, "DD-PBE0": 26.6, "r²SCAN": 26.1, "PBEsol": 32.4, "PBEsol on the mesh": 33.7}, "η_in_HSE06": 0.04}, {"nucleus": "⁶⁷Zn", "count": 1, "place_Å": "-0.75 2.42 1.21", "from_the_nearest_atom_with_the_most_spin_Å": 3.32, "neighbours": "4 O at 1.96 to 2.17 Å", "spin_on_each_atom": {"HSE06": 0.146, "DD-PBE0": 0.146, "r²SCAN": 0.136, "PBEsol": 0.118, "PBEsol on the mesh": 0.111}, "spin_in_its_sphere_in_HSE06": {"s": 0.02, "p": 0.021, "d": 0.007}, "isotropic_a_MHz": {"HSE06": 87.6, "DD-PBE0": 87.5, "r²SCAN": 89.2, "PBEsol": 87.5, "PBEsol on the mesh": 81.8}, "axial_b_MHz": {"HSE06": 4.45, "DD-PBE0": 4.48, "r²SCAN": 4.36, "PBEsol": 3.68, "PBEsol on the mesh": 3.46}, "principal_values_in_HSE06_MHz": [96.5, 84.4, 82.0], "axis_of_b_in_HSE06": "0.11 0.99 0.10", "quadrupole_coupling_eQVzz/h_MHz": {"HSE06": 27.5, "DD-PBE0": 27.5, "r²SCAN": 27.7, "PBEsol": 28.8, "PBEsol on the mesh": 29.2}, "η_in_HSE06": 0.26}, {"nucleus": "¹⁷O", "count": 1, "place_Å": "-2.40 -0.48 3.09", "from_the_nearest_atom_with_the_most_spin_Å": 1.93, "neighbours": "1 Ga at 1.93 Å and 3 In at 2.22 to 2.23 Å", "spin_on_each_atom": {"HSE06": 0.069, "DD-PBE0": 0.07, "r²SCAN": 0.067, "PBEsol": 0.061, "PBEsol on the mesh": 0.058}, "spin_in_its_sphere_in_HSE06": {"s": 0.009, "p": 0.045}, "isotropic_a_MHz": {"HSE06": -74.9, "DD-PBE0": -74.9, "r²SCAN": -73.5, "PBEsol": -66.3, "PBEsol on the mesh": -63.0}, "core's_part_of_a_in_HSE06_MHz": 6.34, "axial_b_MHz": {"HSE06": -9.06, "DD-PBE0": -9.17, "r²SCAN": -8.95, "PBEsol": -7.32, "PBEsol on the mesh": -7.09}, "principal_values_in_HSE06_MHz": [-93.0, -66.0, -65.7], "axis_of_b_in_HSE06": "-0.45 -0.30 0.84", "quadrupole_coupling_eQVzz/h_MHz": {"HSE06": -2.61, "DD-PBE0": -2.6, "r²SCAN": -2.59, "PBEsol": -2.87, "PBEsol on the mesh": -2.96}, "η_in_HSE06": 0.23}, {"nucleus": "¹¹⁵In", "count": 1, "place_Å": "-2.41 -2.39 4.24", "from_the_nearest_atom_with_the_most_spin_Å": 3.64, "neighbours": "6 O at 2.15 to 2.23 Å", "spin_on_each_atom": {"HSE06": 0.004, "DD-PBE0": 0.004, "r²SCAN": 0.005, "PBEsol": 0.006, "PBEsol on the mesh": 0.005}, "spin_in_its_sphere_in_HSE06": {"s": 0.003, "p": 0.001, "d": 0.001}, "isotropic_a_MHz": {"HSE06": 79.3, "DD-PBE0": 77.7, "r²SCAN": 93.4, "PBEsol": 125, "PBEsol on the mesh": 112}, "axial_b_MHz": {"HSE06": 2.12, "DD-PBE0": 2.13, "r²SCAN": 2.01, "PBEsol": 1.87, "PBEsol on the mesh": 1.83}, "principal_values_in_HSE06_MHz": [83.5, 77.3, 76.9], "axis_of_b_in_HSE06": "-0.13 0.93 -0.35", "quadrupole_coupling_eQVzz/h_MHz": {"HSE06": 156, "DD-PBE0": 155, "r²SCAN": 148, "PBEsol": 151, "PBEsol on the mesh": 151}, "η_in_HSE06": 0.76}, {"nucleus": "¹⁷O", "count": 1, "place_Å": "-2.30 -0.39 -0.91", "from_the_nearest_atom_with_the_most_spin_Å": 2.07, "neighbours": "2 Ga at 1.88 to 2.07 Å and 2 Zn at 2.02 to 2.04 Å", "spin_on_each_atom": {"HSE06": 0.064, "DD-PBE0": 0.065, "r²SCAN": 0.062, "PBEsol": 0.057, "PBEsol on the mesh": 0.053}, "spin_in_its_sphere_in_HSE06": {"s": 0.007, "p": 0.044}, "isotropic_a_MHz": {"HSE06": -61.1, "DD-PBE0": -61.2, "r²SCAN": -60.2, "PBEsol": -54.9, "PBEsol on the mesh": -53.2}, "core's_part_of_a_in_HSE06_MHz": 6.63, "axial_b_MHz": {"HSE06": -9.19, "DD-PBE0": -9.28, "r²SCAN": -9.0, "PBEsol": -7.42, "PBEsol on the mesh": -6.93}, "principal_values_in_HSE06_MHz": [-79.5, -52.0, -51.9], "axis_of_b_in_HSE06": "0.33 0.26 0.91", "quadrupole_coupling_eQVzz/h_MHz": {"HSE06": 1.87, "DD-PBE0": 1.87, "r²SCAN": 1.85, "PBEsol": 1.91, "PBEsol on the mesh": 1.96}, "η_in_HSE06": 0.86}, {"nucleus": "¹¹⁵In", "count": 1, "place_Å": "-4.06 0.47 4.22", "from_the_nearest_atom_with_the_most_spin_Å": 3.6, "neighbours": "6 O at 2.14 to 2.22 Å", "spin_on_each_atom": {"HSE06": 0.004, "DD-PBE0": 0.004, "r²SCAN": 0.004, "PBEsol": 0.005, "PBEsol on the mesh": 0.005}, "spin_in_its_sphere_in_HSE06": {"s": 0.002, "p": 0.001, "d": 0.001}, "isotropic_a_MHz": {"HSE06": 68.2, "DD-PBE0": 66.7, "r²SCAN": 79.7, "PBEsol": 106, "PBEsol on the mesh": 113}, "axial_b_MHz": {"HSE06": 1.85, "DD-PBE0": 1.87, "r²SCAN": 1.76, "PBEsol": 1.72, "PBEsol on the mesh": 1.48}, "principal_values_in_HSE06_MHz": [71.9, 66.5, 66.2], "axis_of_b_in_HSE06": "0.77 -0.56 -0.30", "quadrupole_coupling_eQVzz/h_MHz": {"HSE06": 152, "DD-PBE0": 152, "r²SCAN": 144, "PBEsol": 146, "PBEsol on the mesh": 146}, "η_in_HSE06": 0.93}, {"nucleus": "¹¹⁵In", "count": 1, "place_Å": "0.91 -2.37 4.15", "from_the_nearest_atom_with_the_most_spin_Å": 4.85, "neighbours": "6 O at 2.16 to 2.24 Å", "spin_on_each_atom": {"HSE06": 0.002, "DD-PBE0": 0.002, "r²SCAN": 0.002, "PBEsol": 0.003, "PBEsol on the mesh": 0.003}, "spin_in_its_sphere_in_HSE06": {"s": 0.001}, "isotropic_a_MHz": {"HSE06": 41.2, "DD-PBE0": 40.6, "r²SCAN": 50.2, "PBEsol": 78.0, "PBEsol on the mesh": 77.1}, "axial_b_MHz": {"HSE06": 0.51, "DD-PBE0": 0.51, "r²SCAN": 0.49, "PBEsol": 0.5, "PBEsol on the mesh": 0.5}, "principal_values_in_HSE06_MHz": [42.3, 40.8, 40.6], "axis_of_b_in_HSE06": "-0.15 0.96 -0.25", "quadrupole_coupling_eQVzz/h_MHz": {"HSE06": 187, "DD-PBE0": 187, "r²SCAN": 178, "PBEsol": 181, "PBEsol on the mesh": 182}, "η_in_HSE06": 0.54}], "agreement_between_methods": {"about": "Each is against HSE06. The overlap is 1 − Σ|s − s′|/Σ(|s| + |s′|) over all atoms, and is 1 where their spins are the same. The counts and the mean are over the shells above that have a principal value of 5 MHz or more in HSE06, and the mean is of the changes' sizes, in the principal value whose axis lies nearest to that of HSE06's largest. DD-PBE0 has nearly HSE06's share of exact exchange in this host, so their agreement is little test.", "DD-PBE0": {"overlap_of_the_atoms'_spins": 1.0, "shells_with_the_same_sign_of_a": "8 of 8", "same_strongest_shell": true, "mean_change_in_the_largest_principal_value_percent": 1}, "r²SCAN": {"overlap_of_the_atoms'_spins": 0.96, "shells_with_the_same_sign_of_a": "8 of 8", "same_strongest_shell": true, "mean_change_in_the_largest_principal_value_percent": 8}, "PBEsol": {"overlap_of_the_atoms'_spins": 0.86, "shells_with_the_same_sign_of_a": "8 of 8", "same_strongest_shell": true, "mean_change_in_the_largest_principal_value_percent": 30}}, "host_crystal": {"space_group": "P2/m", "primitive_cell_Å": ["6.6346 0.0248 0.0275", "-1.6479 2.8543 0.0000", "1.6985 0.9806 8.6074"], "supercell_matrix": [[-2, -3, 1], [0, 3, -1], [-1, -3, -1]], "nearest_image_Å": 13.2}, "run_times": ["a rough start in PBEsol or PBEsol+U, an HSE06 relaxation, and the couplings in HSE06 and then in the three other methods, and in PBEsol on a mesh, in VASP (167 atoms): 8,488 s on 32 vCPUs (AMD EPYC)."]}